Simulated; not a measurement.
{"formula": "Na2UPuS4", "space_group": "P2/m", "property": "band gap", "method": {"name": "HSE06, without phonons or spin–orbit coupling", "program": "dft", "known_error": "We have no test on such magnets, and in our tests on four magnetic dioxides of actinides HSE06 missed the measured gap by 0.3 eV on average."}, "notes": ["The least direct gap is taken within one spin.", "HSE06 with spin–orbit coupling isn't set up here for magnets.", "Spin–orbit coupling, which is left out, splits a partly filled f shell, and may change this gap markedly.", "Coordinates of k are in the reciprocal axes of the conventional cell.", "The remaining notes are on the crystal's structure and ground state.", "A partly filled 5f shell has several states in r²SCAN, and a calculation can end in one that is up to 0.1 eV per atom above the lowest, with another gap and another ranking of the magnetic orders.", "The ground state's moments on uranium and plutonium are the spins alone, without the orbital moments that spin–orbit coupling brings. The real moments on uranium and plutonium, and their order, may be quite different, or they may vanish.", "r²SCAN puts the filled 5f levels of uranium and plutonium too high and the empty ones too low, which can close a gap, and then makes its magnetic order unreliable.", "r²SCAN can give a metal moments that are too large, or that the real one lacks, and can choose the wrong order."], "caution": "Some of these results are doubtful; see the notes after them.", "values": {"band_gap_eV": 0.5, "gap_type": "indirect", "valence_top_at": "Γ", "conduction_bottom_at": "zone-boundary point k = (0.5, 0.5, −0.5)", "least_direct_gap_eV": 0.53, "least_direct_gap_at": "Γ", "band_gap_with_spin_orbit_eV": null}, "structure": {"cell": {"a": 7.08, "b": 4.068, "c": 7.047, "beta": 109.67}, "sites": [["Na", "1a", 0, 0, 0], ["Na", "1e", 0.5, 0.5, 0], ["U", "1f", 0, 0.5, 0.5], ["Pu", "1g", 0.5, 0, 0.5], ["S", "2m", 0.242, 0, 0.7333], ["S", "2n", 0.2542, 0.5, 0.2675]], "relaxed_in": "r²SCAN", "starting_structure": "a calculated one from the Alexandria database"}, "ground_state": {"method": "r²SCAN", "program": "dft", "energy_above_hull_meV_per_atom": 0, "band_gap_eV": 0.0, "band_gap_with_spin_orbit_eV": 0.0, "magnetic_order": "ferromagnetic", "kind_of_order_is_decided_in_this_method": false}, "notes_on_the_results": {"notes": ["Both edges belong to the majority spin.", "HSE06's state is the lower of two that were found with the d or f orbitals filled differently, by 2 meV per atom.", "The remaining notes are on the crystal's structure and ground state.", "The magnetic order is undecided, since the lowest states are too close to rank with confidence.", "Spin–orbit coupling takes the ground state's density of states at the Fermi level from 0.32 to 0.20 per eV per atom."]}, "run_times": {"this_property": ["HSE06 single point with band energies, 3 runs (8 atoms, 80 k-points, spin-polarised): from 10 min to 26 min (both of those: bands at 8 k-points) on 16 vCPUs, summing to 60 min.", "PBEsol+U single point, with its SCF unconverged (8 atoms, 12 k-points, spin-polarised): 17 s on 4 vCPUs (AMD EPYC).", "PBEsol+U single point, 2 runs (8 atoms, 12 k-points, spin-polarised): 6 to 56 s each on 4 vCPUs (AMD EPYC).", "PBEsol+U search for the lowest filling of the orbitals (8 atoms, 12 k-points, spin-polarised, light settings): 76 s on 4 vCPUs (AMD EPYC).", "Together these used 16 vCPU-hours."]}}